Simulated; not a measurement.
{"formula": "Rb3Np2ZrSe6", "space_group": "C2/m", "property": "relaxed structure and formation energy", "method": {"name": "r²SCAN+rVV10", "program": "dft", "known_error": "On compounds of Pa to Cm in our tests, with or without rVV10, it missed over 50 measured formation enthalpies by 0.07 to 0.08 eV per atom and 147 volumes by 2.2% on average."}, "notes": ["A learned potential took the relaxation's first steps, and DFT finished it. No distortion of lower symmetry was looked for, except any that an order of spins or orbitals brings, so the crystal may be unstable against one.", "The values with spin–orbit coupling rest on a further run, with no atom moved and the spins started along c. All the others leave it out. With Pa to Cm we haven't tested the coupling's effect on the formation energy against measurement, and it can differ much between functionals and between programs.", "The hull is built from a list of measured and predicted phases of these elements, in the same method. Most of those were relaxed by a learned potential and then loosely by DFT, which in a few left the potential's cell as it was.", "In our tests the cohesive energies of 22 transition metals missed by 0.4 eV per atom on average, and a compound carries its elements' errors in proportion.", "In our tests the cohesive energies of Th to Cm missed by up to 1 eV per atom.", "The states at the Fermi level are averaged over about 0.1 eV.", "A label such as Rb1 counts that element's sites, in the structure's order.", "The formation energy is relative to bcc Rb, α-Np, ω-Zr (lower in r²SCAN+rVV10 than its usual form) and trigonal Se.", "Our list of phases has no other structure of this formula, so none was compared.", "A partly filled 5f shell has several states in r²SCAN, and a calculation can end in one that is up to 0.1 eV per atom above the lowest, with another gap and another ranking of the magnetic orders. In our tests, r²SCAN's volumes for metals with moments on uranium, plutonium or americium ran from 6% too small to 15% too large.", "The moments on neptunium are the spins alone, without the orbital moment, which opposes the spin and is usually as large or larger. The real moments on neptunium, and their order, may be quite different, and in many such metals they vanish.", "Neptunium has no stable isotope, so this crystal is radioactive.", "DFT can miss strong correlation in the 5f bands of neptunium, so the real states at the Fermi level may be quite different.", "r²SCAN+rVV10 can give a metal moments that are too large, or that the real one lacks, and can choose the wrong order."], "caution": "Some of these results are doubtful; see the notes after them.", "values": {"formation_energy_eV_per_atom": -1.696, "energy_above_hull_meV_per_atom": 30, "cohesive_energy_eV_per_atom": 4.57, "band_gap_eV": 0.0, "states_at_fermi_level_per_eV_per_atom": 0.25, "unenhanced_sommerfeld_coefficient_mJ_per_K2_per_mol_of_atoms": 0.59, "density_g_per_cm3": 5.93, "volume_Å3_per_atom": 30.24, "magnetic_order": "ferromagnetic", "kind_of_order_is_decided_in_this_method": false, "net_moment_μB_per_formula_unit": 9.0, "formation_energy_with_spin_orbit_eV_per_atom": -1.661, "band_gap_with_spin_orbit_eV": 0.0, "states_at_fermi_level_with_spin_orbit_per_eV_per_atom": 0.27, "dimensions_of_bonding": 3, "is_polar": false, "nearest_neighbours_Å": {"Zr–Se": 2.76, "Np–Se": 2.92, "Rb–Se": 3.35}, "neighbours": {"Rb1": "6 Se (4 at 3.35 and 2 at 3.51 Å) [RbSe₆ octahedron, angles 73 to 107°]", "Rb2": "6 Se (2 at 3.36, 2 at 3.39 and 2 at 3.45 Å) [RbSe₆ octahedron, angles 73 to 104°]", "Np": "6 Se (2 at 2.92, 2 at 2.94 and 2 at 2.98 Å) [NpSe₆ octahedron, angles 82 to 95°]", "Zr": "6 Se (2 at 2.76 and 4 at 2.81 Å) [ZrSe₆ octahedron]", "Se1": "1 Zr at 2.76 Å, 2 Np at 2.98 Å and 3 Rb (2 at 3.39 and 1 at 3.51 Å)", "Se2": "1 Zr at 2.81 Å, 2 Np at 2.92 and 2.94 Å and 3 Rb (1 at 3.35, 1 at 3.36 and 1 at 3.45 Å)"}, "lowest_mixture_of_other_formulas": [{"formula": "RbNpSe2", "space_group": "R-3m", "share_of_atoms": 0.667, "formation_energy_eV_per_atom": -1.794, "structure_is_from": "Alexandria"}, {"formula": "Rb2ZrSe3", "space_group": "Cmcm", "share_of_atoms": 0.25, "formation_energy_eV_per_atom": -1.586, "structure_is_by_analogy": true}, {"formula": "ZrSe", "space_group": "P-6m2", "share_of_atoms": 0.083, "formation_energy_eV_per_atom": -1.592, "structure_is_from": "the Materials Project"}], "energy_above_that_mixture_meV_per_atom": 30}, "structure": {"cell": {"a": 7.31, "b": 12.53, "c": 8.269, "beta": 106.65}, "sites": [["Rb", "2a", 0, 0, 0], ["Rb", "4g", 0, 0.3303, 0], ["Np", "4h", 0, 0.1702, 0.5], ["Zr", "2d", 0, 0.5, 0.5], ["Se", "4i", 0.2523, 0, 0.6971], ["Se", "8j", 0.2274, 0.3414, 0.7002]], "relaxed_in": "r²SCAN+rVV10", "before_relaxation": {"source": "a calculated one from the Alexandria database", "space_group": "C2/m", "cell": {"a": 7.236, "b": 12.534, "c": 8.393, "beta": 106.72}, "sites": [["Rb", "2a", 0, 0, 0], ["Rb", "4g", 0, 0.3314, 0], ["Np", "4h", 0, 0.1665, 0.5], ["Zr", "2d", 0, 0.5, 0.5], ["Se", "4i", 0.2452, 0, 0.696], ["Se", "8j", 0.2253, 0.3398, 0.6954]]}}, "notes_on_the_results": {"notes": ["Another state ties with parallel spins, which are shown by convention.", "Through its 6 Se, Np shares edges with 3 Np and 3 Zr. Through its 6 Se, Zr shares edges with 6 Np. That count leaves out Rb.", "The magnetic order is undecided, since the lowest states are too close to rank with confidence."]}, "run_times": {"relaxation_and_ground_state": ["The learned potential PET-OMat, first guess at the structure, which DFT may not use (12 atoms): 8 s on 4 vCPUs (Intel Xeon).", "r²SCAN+rVV10 single point (12 atoms, 30 k-points, spin-polarised): 3.3 min on 4 vCPUs (Intel Xeon).", "r²SCAN+rVV10 single point, 23 runs (spin-polarised): from 30 s (12 atoms, 128 k-points, light settings) to 20 min (48 atoms, 32 k-points, light settings) on 16 vCPUs, summing to 87 min.", "r²SCAN+rVV10 relaxation (12 atoms, 108 k-points, spin-polarised, 6 steps): 7.2 min on 16 vCPUs (Intel Xeon).", "r²SCAN+rVV10 single point with band energies, 3 runs (12 atoms, 294 k-points, spin-polarised): from 96 s (bands at 17 k-points) to 4.7 min (bands at 215 k-points) on 16 vCPUs, summing to 10 min.", "r²SCAN+rVV10 single point with density of states (12 atoms, 63 k-points, 504-point k-mesh for the density of states, spin-polarised): 2.7 min on 16 vCPUs (Intel Xeon).", "r²SCAN+rVV10+SOC single point with density of states (12 atoms, 63 k-points, 504-point k-mesh for the density of states): 10 min on 16 vCPUs (Intel Xeon).", "Together these used 32 vCPU-hours."]}}